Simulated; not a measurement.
{"series": "Core levels after a step on bare InAs(110): MCl₄ dissociates at its bond to Cl", "what_changes": "the central atom M", "about": "These values are gathered from the members' own records, and the series may have further members that aren't given here. A pair of members is compared in the methods that have both. The methods disagree on it if two put it in opposite orders, each by more than any stated margin, and it's otherwise too close to tell if one is within that margin. Signs are counted likewise. A percentage is null where the mean size is within the margin. Agreement between methods doesn't show that they're right.", "quantities": [{"quantity": "Cl 2p3/2 binding energy from the clean face's vacuum level, in eV", "methods_and_checks": ["Plane-wave PAW DFT in VASP 6.6.1, as the difference of total energies with and without a core hole, corrected on a surface for the hole's periodic images. Each functional takes the same structure, which r²SCAN+rVV10 in our DFT code relaxed, mostly from a learned potential's proposal. Each element's binding energies are tied to one measured line, so the functionals' agreement on their size shows little, and it's their changes between members that test them. The runs have a frozen core, and on our test molecules r²SCAN's 2p shifts of Al, Si, P and S were on average 6 to 7% larger than all-electron PySCF's, by up to 0.6 eV, and some metals' were off by as large a share or more. A small shift whose initial- and final-state parts nearly cancel can be off by a larger one. A member with unlike atoms of an element gives the sort that its note names. Unless the quantity names an element, that atom can be of another element from one member to the next, as the one that binds comes first. Outside metals each face has its own zero, its vacuum level, so a change of binding energy between faces includes that of their potentials, and spectra wouldn't show it as it stands. Members can differ in their site and coverage, and their own records have the known errors."], "members": [{"member": "Hf", "note": "2p3/2 of Cl, bonded to In of the surface; its sort is unchecked against measurements", "r²SCAN": 202.41, "HSE06": 202.35, "PBEsol": 202.44}, {"member": "Ti", "note": "2p3/2 of Cl, bonded to In of the surface; its sort is unchecked against measurements", "r²SCAN": 202.38, "HSE06": 202.32, "PBEsol": 202.4}], "agreement": {"margin": 0.1, "all methods": {"on_each_member's_sign": {"agree": 2, "disagree": 0}, "on_each_pair's_order": {"agree": 0, "disagree": 0, "too_close_to_tell": 1}}, "HSE06 against r²SCAN": {"on_each_member's_sign": {"agree": 2, "disagree": 0}, "on_each_pair's_order": {"agree": 0, "disagree": 0, "too_close_to_tell": 1}, "mean_difference": -0.06, "mean_absolute_difference_as_percent_of_the_mean_size": 0.0, "mean_absolute_difference_in_changes_between_members_as_percent_of_their_mean_size": null}, "PBEsol against r²SCAN": {"on_each_member's_sign": {"agree": 2, "disagree": 0}, "on_each_pair's_order": {"agree": 0, "disagree": 0, "too_close_to_tell": 1}, "mean_difference": 0.025, "mean_absolute_difference_as_percent_of_the_mean_size": 0.0, "mean_absolute_difference_in_changes_between_members_as_percent_of_their_mean_size": null}}}, {"quantity": "shift from the substrate's own line, of a surface atom that the species has changed, in eV", "methods_and_checks": ["Plane-wave PAW DFT in VASP 6.6.1, as the difference of total energies with and without a core hole, corrected on a surface for the hole's periodic images. Each functional takes the same structure, which r²SCAN+rVV10 in our DFT code relaxed, mostly from a learned potential's proposal. Each element's binding energies are tied to one measured line, so the functionals' agreement on their size shows little, and it's their changes between members that test them. The runs have a frozen core, and on our test molecules r²SCAN's 2p shifts of Al, Si, P and S were on average 6 to 7% larger than all-electron PySCF's, by up to 0.6 eV, and some metals' were off by as large a share or more. A small shift whose initial- and final-state parts nearly cancel can be off by a larger one. A member with unlike atoms of an element gives the sort that its note names. Unless the quantity names an element, that atom can be of another element from one member to the next, as the one that binds comes first. Outside metals each face has its own zero, its vacuum level, so a change of binding energy between faces includes that of their potentials, and spectra wouldn't show it as it stands. Members can differ in their site and coverage, and their own records have the known errors."], "members": [{"member": "Hf", "note": "3d5/2 of surface In bonded to 3 As, and to Cl of the species; its sort is unchecked against measurements", "r²SCAN": 0.1, "HSE06": 0.11, "PBEsol": 0.09}, {"member": "Ti", "note": "3d5/2 of surface In bonded to 3 As, and to Cl of the species; its sort is unchecked against measurements", "r²SCAN": 0.1, "HSE06": 0.12, "PBEsol": 0.09}], "agreement": {"margin": 0.1, "all methods": {"on_each_member's_sign": {"agree": 0, "disagree": 0, "too_close_to_tell": 2}, "on_each_pair's_order": {"agree": 0, "disagree": 0, "too_close_to_tell": 1}}, "HSE06 against r²SCAN": {"on_each_member's_sign": {"agree": 0, "disagree": 0, "too_close_to_tell": 2}, "on_each_pair's_order": {"agree": 0, "disagree": 0, "too_close_to_tell": 1}, "mean_difference": 0.015, "mean_absolute_difference_as_percent_of_the_mean_size": null, "mean_absolute_difference_in_changes_between_members_as_percent_of_their_mean_size": null}, "PBEsol against r²SCAN": {"on_each_member's_sign": {"agree": 0, "disagree": 0, "too_close_to_tell": 2}, "on_each_pair's_order": {"agree": 0, "disagree": 0, "too_close_to_tell": 1}, "mean_difference": -0.01, "mean_absolute_difference_as_percent_of_the_mean_size": null, "mean_absolute_difference_in_changes_between_members_as_percent_of_their_mean_size": null}}}]}